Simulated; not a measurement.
{"fragment": "Al(CH2CHCH2)I2", "formula": "AlC3H5I2", "face": "IrAl(110)", "about": "Part of a network of reactions for the thermal atomic layer deposition of IrAl on itself. The slab was cut from the crystal at rev-vdW-DF2's lattice (a = 3.006 Å), and is 6.5 Å thick, with its lowest 50% of atoms held and Al and Ir outermost. In rev-vdW-DF2 it had the lowest surface energy, by only 1 to 3%, of 8 endings of 5 low-index faces that aren't polar, each in its smallest cell, at chemical potentials midway between those of the film's equilibria with its two neighbouring solids. In rev-vdW-DF2's tests of this slab with Cl, CO and an adatom, a finer k-mesh than the energies' moved an energy of adsorption by up to 0.04 eV (2.2%), a wider cell (where the site was the same) by 0.02 eV (1.0%), and more held layers by 0.08 eV (4.1%), where the percentages are of those energies' mean size.", "method": "Plane-wave PAW DFT. rev-vdW-DF2 made the structures and vibrations, from starts that learned potentials proposed, and r²SCAN+rVV10, optB88-vdW and RPBE are single points on those structures. optB88-vdW is close kin to rev-vdW-DF2, so their agreement shows little, and RPBE has no dispersion, so it binds large fragments too weakly. A star marks what is adsorbed. Each fragment is alone in its cell on a clean face, where a film that grows is crowded and rough. Energies are electronic, with no zero-point energy unless they say so. The slab is Al32Ir32, with its lowest 32 atoms held, in a cell of 1.02 nm² by 25 Å, with a dipole correction. Its k-mesh is 2×2 shifted for structures and 3×3 for energies, which are extrapolated from a Gaussian smearing of 0.2 eV. Each energy had a search for lower electronic states. rev-vdW-DF2's also tested for a magnet, and the other methods have spin only where it found one. Free molecules and solids were relaxed in rev-vdW-DF2 too, in cells and meshes of their own, and each method has one cutoff for them and the slab. Atoms count as bonded within 1.22 times the sum of their covalent radii plus 0.1 Å, and hollows of different stacking aren't told apart. Wavenumbers are with the slab held still, so by the reduced mass the stretch of a bond to one of its atoms is too low, by up to about half where that atom is much the lighter.", "search": "The learned potential PET-MAD relaxed 112 starts, which were made by docking it at random sites. It then tried 96 changes to the lowest. Another learned potential relaxed 144 more starts. DFT relaxed 5 of the proposed structures.", "known_errors": ["Against 9 binding energies of H, O and small molecules on Ru, Rh and Ir, derived from measurements, the mean absolute error was 0.33 eV (29% of the mean size) in rev-vdW-DF2, 0.49 (43%) in r²SCAN+rVV10, 0.33 (29%) in optB88-vdW and 0.29 (25%) in RPBE. In rev-vdW-DF2, all of them were too strong. RPBE's error is mostly that of NH₃ and two alkanes, which it binds too weakly or not at all. In rev-vdW-DF2, 7 differences between them of over 0.2 eV (0.61 on average) were 25% off, and 100% had the right sign. So rev-vdW-DF2 missed our pass mark (0.2 eV and 25%, with differences under 50% off and 85% right in sign). Trends between faces are barely tested. No measured case had a halogen, a precursor or a large ligand, or was on Mo or a compound.", "In all 26 whole reactions that were checked against tabulated enthalpies (of metal halides, carbonyls and RuO₄), all four methods put the way from the gaseous precursor to the film too far uphill, by a mean 1.6 to 1.9 eV a molecule (47% to 57% of the mean size). Their spread doesn't show this error, and how it's shared among the steps is unknown.", "A random 75 early fragments were searched again, about three times as hard and from another seed. In rev-vdW-DF2 that found a state over 0.1 eV lower (3% of a mean formation energy) in 6 of them, by at most 0.8 eV. The larger ones among them had had about 50 to 65 starts on PET-MAD, where later ones have 112."], "first_starts_that_became_something_else_on_PET-MAD": {"Al(CH2CHCH2)I* + I*": 28, "Al(CH2CHCH2)* + 2 I*": 14, "AlI2* + CH2CHCH2*": 1}, "adsorption_energy_eV": {"reaction": "Al(CH2CHCH2)I2(g) → Al(CH2CHCH2)I2*", "rev-vdW-DF2": -3.72, "r²SCAN+rVV10": -4.19, "optB88-vdW": -3.56, "RPBE": -1.94, "range": "2.25 eV, 67% of their mean size (0.63 eV without RPBE)", "signs": "agree"}, "formation_energy_eV": {"reaction": "Al(solid) + 3 CH4(g) + 2 HI(g) → Al(CH2CHCH2)I2* + 4.5 H2(g)", "rev-vdW-DF2": -2.26, "r²SCAN+rVV10": -2.44, "optB88-vdW": -2.35, "RPBE": -0.12, "range": "2.32 eV, 129% of their mean size (0.18 eV without RPBE)", "signs": "agree"}, "desorption": {"about": "Whole, by detailed balance with an ideal gas, assuming that every collision sticks with no barrier, on 15 sites a nm². It may react sooner. The adsorbate's atoms vibrate harmonically on a rigid slab, with imaginary modes and those under 50 cm⁻¹ raised to that, which understates the entropy of what is loosely bound.", "°C": [200, 300, 400], "rev-vdW-DF2_zero_point_change_on_adsorbing_eV": 0.02, "free_energy_of_adsorption_at_10_Pa_eV": {"rev-vdW-DF2": [-2.16, -1.84, -1.53], "r²SCAN+rVV10": [-2.63, -2.31, -2.0], "optB88-vdW": [-2.0, -1.68, -1.37], "RPBE": [-0.38, -0.06, 0.25]}, "log10_rate_constant_per_s": {"rev-vdW-DF2": [-19.3, -12.6, -7.9], "r²SCAN+rVV10": [-24.3, -16.7, -11.4], "optB88-vdW": [-17.6, -11.2, -6.6], "RPBE": [-0.4, 3.1, 5.5], "range": [23.9, 19.8, 16.9], "range_without_RPBE": [6.7, 5.5, 4.8]}}, "in_rev-vdW-DF2": {"bonded": "Al to 2 Al and 1 Ir; C to 1 Ir (×2); I to 1 Ir (×2)", "bonds_to_the_slab_Å": {"Al1–Ir(s)": [2.38], "Al1–Al(s)": [3.12, 3.16], "C5–Ir(s)": [2.46], "C7–Ir(s)": [2.25], "I10–Ir(s)": [2.78], "I11–Ir(s)": [2.83]}, "own_bonds_Å": {"Al1–C2": 1.99, "C2–C5": 1.5, "C5–C7": 1.42, "Al1–I10": 2.9, "Al1–I11": 2.75}, "bader_charge_e": 0.38, "bader_charges_e": {"Al1": 1.98, "C2": -0.61, "C5": -0.06, "C7": -0.14, "I10": -0.43, "I11": -0.48}, "work_function_eV": {"clean": 5.22, "with_it": 4.42}, "d_band_centre_of_the_bonded_atoms_when_clean_eV": -1.69, "largest_move_of_a_slab_atom_Å": 0.28, "wavenumbers_cm-1": "28 39 60 70 88 95 104 108 136 147 193 318 342 389 401 624 651 769 883 898 961 1022 1030 1173 1208 1349 1391 1451 2924 2946 2980 3021 3039", "poses_and_their_eV_above_it_on_the_structures_mesh": [["Al to 2 Al and 1 Ir; C to 1 Ir (×2); I to 1 Ir (×2)", 0.0], ["Al to 1 Ir; C to 1 Ir (×2); I to 1 Al and 1 Ir; I to 1 Ir", 0.03], ["Al to 2 Al and 1 Ir; C to 1 Ir (×2); I to 1 Ir (×2)", 0.08], ["Al to 1 Al and 1 Ir; C to 1 Ir (×2); I to 1 Ir", 0.13]], "structure_Å": "Al1 0.00 0.00 2.08; C2 -1.32 -0.99 3.18; H3 -2.17 -0.32 3.36; H4 -0.90 -1.30 4.15; C5 -1.76 -2.22 2.44; H6 -1.10 -3.09 2.55; C7 -3.11 -2.47 2.10; H8 -3.47 -3.50 2.17; H9 -3.85 -1.72 2.41; I10 2.31 -1.71 2.47; I11 1.14 2.43 2.68; Al(s) 2.15 0.26 -0.17; Al(s) 0.37 -2.22 -0.14; Ir(s) -0.47 0.26 -0.24; Ir(s) -2.25 -2.21 0.03; Ir(s) 3.02 -2.21 -0.17; Ir(s) 1.24 2.72 -0.13"}, "run_times": ["a search for a fragment's poses with the learned potential PET-MAD (75 atoms): 430 s on 16 vCPUs (AMD EPYC).", "relaxations with a learned potential, and not DFT (75 atoms): 28 s on one shared H100.", "rev-vdW-DF2 relaxation of a slab, 6 runs (64 to 75 atoms): 18 to 329 s each on 16 vCPUs (AMD EPYC, Intel Xeon).", "rev-vdW-DF2 single point on a slab, with a search for lower electronic states, 4 runs (64 to 75 atoms): 13 to 265 s each on 16 vCPUs (AMD EPYC, Intel Xeon).", "r²SCAN+rVV10 single point on a slab, with a search for lower electronic states, 2 runs (64 to 75 atoms): 79 to 312 s each on 16 vCPUs (AMD EPYC, Intel Xeon).", "optB88-vdW single point on a slab, with a search for lower electronic states, 2 runs (64 to 75 atoms): 30 to 47 s each on 16 vCPUs (AMD EPYC, Intel Xeon).", "RPBE single point on a slab, with a search for lower electronic states, 2 runs (64 to 75 atoms): 19 to 82 s each on 16 vCPUs (AMD EPYC, Intel Xeon).", "rev-vdW-DF2 force constants of an adsorbate by finite differences in the DFT code, 2 runs (75 atoms): 295 to 329 s each on 16 vCPUs (AMD EPYC)."]}